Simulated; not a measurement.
{"formula": "Cu4O(SeO3)3", "space_group": "P-1", "property": "relaxed structure and formation energy", "method": {"name": "r²SCAN", "program": "dft", "known_error": "On oxides and halides in our tests, it missed measured formation enthalpies by 0.07 eV per atom and volumes by 1% on average. Its competing phases and elements may have used one too. Put on one zero, their energies agreed within 0.13 meV per atom in nine of ten, but about one magnetic run in fifty ended in another state."}, "notes": ["A learned potential took the relaxation's first steps, and DFT finished it. No distortion of lower symmetry was looked for, except any that an order of spins or orbitals brings, so the crystal may be unstable against one.", "The hull is built from a list of measured and predicted phases of these elements, in the same method. Most of those were relaxed by a learned potential and then loosely by DFT, which in a few left the potential's cell as it was.", "In our tests the cohesive energies of 22 transition metals missed by 0.4 eV per atom on average, and a compound carries its elements' errors in proportion.", "A label such as Cu1 counts that element's sites, in the structure's order.", "The formation energy is relative to fcc Cu, trigonal Se and O₂ molecules.", "Our list of phases has no other structure of this formula, so none was compared.", "r²SCAN binds monovalent Cu in oxides too weakly against divalent Cu and the metal, by about 0.1 eV for each Cu atom in our test against measurement. So it makes Cu₂O unstable against CuO and Cu, though the real one is stable.", "Its gap is called direct or indirect in the zone of the magnetic cell, which is twice as large as the crystal's primitive cell and folds its bands.", "r²SCAN can choose the wrong magnetic order, or give one to a crystal that really has none."], "caution": "Some of these results are doubtful; see the notes after them.", "values": {"formation_energy_eV_per_atom": -0.79, "energy_above_hull_meV_per_atom": 0, "cohesive_energy_eV_per_atom": 3.82, "band_gap_eV": 1.04, "gap_is_direct": false, "least_direct_gap_eV": 1.08, "density_g_per_cm3": 4.44, "volume_Å3_per_atom": 14.31, "magnetic_order": "antiferromagnetic", "kind_of_order_is_decided_in_this_method": true, "net_moment_μB_per_formula_unit": 0.0, "dimensions_of_bonding": 3, "is_polar": false, "nearest_neighbours_Å": {"Se–O": 1.68, "Cu–O": 1.91}, "neighbours": {"Cu1": "5 O at 1.93 to 2.25 Å [distorted CuO₅ square pyramid; 1 more O at 2.87 Å]", "Cu2, Cu3 and Cu4": "5 O (4 at 1.91 to 2.02 and 1 at 2.30 to 2.37 Å)", "Se1, Se2 and Se3": "3 O at 1.68 to 1.75 Å [SeO₃ trigonal pyramid]", "O1, O3, O4 and O7": "1 Se at 1.69 to 1.70 Å and 2 Cu (1 at 1.96 to 2.00 and 1 at 2.25 to 2.37 Å)", "O2": "4 Cu at 1.91 to 1.99 Å", "O5, O9 and O10": "1 Se at 1.73 to 1.75 Å and 2 Cu at 1.95 to 2.04 Å", "O6 and O8": "1 Se at 1.68 to 1.73 Å and 1 Cu at 1.91 to 1.95 Å (Se–O–Cu 117 to 124°)"}, "shortest_distances_of_other_pairs_Å": {"Cu–Cu": 2.83}, "lowest_mixture_of_other_formulas": [{"formula": "CuSeO3", "space_group": "Pbca", "share_of_atoms": 0.588, "formation_energy_eV_per_atom": -0.789, "structure_is_from": "the Materials Project"}, {"formula": "Cu2O(SeO3)", "space_group": "P2_1/c", "share_of_atoms": 0.412, "formation_energy_eV_per_atom": -0.788, "structure_is_from": "the Materials Project"}], "energy_above_that_mixture_meV_per_atom": -1}, "structure": {"cell": {"a": 8.012, "b": 8.182, "c": 8.357, "alpha": 77.81, "beta": 65.6, "gamma": 81.49}, "sites": [["Cu", "2i", 0.0162, 0.3718, 0.1737], ["Cu", "2i", 0.1067, 0.1622, 0.4807], ["Cu", "2i", 0.1799, 0.5493, 0.3901], ["Cu", "2i", 0.4119, 0.4441, 0.7324], ["Se", "2i", 0.1025, 0.2081, 0.8315], ["Se", "2i", 0.3362, 0.8125, 0.5294], ["Se", "2i", 0.4464, 0.2808, 0.1175], ["O", "2i", 0.0171, 0.6424, 0.0421], ["O", "2i", 0.0298, 0.3853, 0.3956], ["O", "2i", 0.0379, 0.7926, 0.2741], ["O", "2i", 0.1296, 0.9215, 0.5729], ["O", "2i", 0.2602, 0.6542, 0.7115], ["O", "2i", 0.2774, 0.3191, 0.6622], ["O", "2i", 0.2842, 0.3321, 0.0296], ["O", "2i", 0.3497, 0.1322, 0.2927], ["O", "2i", 0.3576, 0.7063, 0.3631], ["O", "2i", 0.4111, 0.4577, 0.2181]], "relaxed_in": "r²SCAN", "before_relaxation": {"source": "a calculated one from the Materials Project", "space_group": "P-1", "cell": {"a": 7.978, "b": 8.166, "c": 8.369, "alpha": 77.19, "beta": 65.54, "gamma": 81.47}, "sites": [["Cu", "2i", 0.014, 0.3713, 0.1748], ["Cu", "2i", 0.1046, 0.1613, 0.4851], ["Cu", "2i", 0.1787, 0.5508, 0.391], ["Cu", "2i", 0.4107, 0.4375, 0.7367], ["Se", "2i", 0.0976, 0.2036, 0.8374], ["Se", "2i", 0.3381, 0.813, 0.5296], ["Se", "2i", 0.4479, 0.2822, 0.1198], ["O", "2i", 0.0184, 0.6424, 0.0414], ["O", "2i", 0.0298, 0.3855, 0.3956], ["O", "2i", 0.0436, 0.796, 0.269], ["O", "2i", 0.1276, 0.9195, 0.5764], ["O", "2i", 0.263, 0.6511, 0.7117], ["O", "2i", 0.2769, 0.3118, 0.6657], ["O", "2i", 0.2833, 0.3289, 0.0321], ["O", "2i", 0.3514, 0.134, 0.2997], ["O", "2i", 0.3577, 0.7089, 0.3627], ["O", "2i", 0.4108, 0.4627, 0.2152]]}}, "notes_on_the_results": {"notes": ["Through its 5 O, each Cu shares edges with 1 to 3 Cu, and corners with 2 to 5 Cu (Cu–O–Cu 105 to 125°) and 3 to 5 Se. Through their 3 O, Se1 and Se3 each share corners with 5 Cu. Through its 3 O, Se2 shares corners with 6 Cu.", "The relaxed crystal is itself among the listed phases, one from the Materials Project, and the Materials Project or the COD lists a sample in its space group.", "Without a U, the gap in r²SCAN of a compound with moments on an open d shell can be several times too narrow."]}, "run_times": {"relaxation_and_ground_state": ["The learned potential PET-MAD, first guess at the structure, which DFT may not use (34 atoms): 12 s on 4 vCPUs (Intel Xeon).", "r²SCAN single point, 61 runs: from 15 s (34 atoms, 48 k-points, light settings) to 1.9 min (68 atoms, 48 k-points, spin-polarised) on 16 vCPUs (AMD EPYC), summing to 46 min.", "r²SCAN relaxation, 4 runs (spin-polarised): from 43 s (68 atoms, 12 k-points, 6 steps) to 83 s (34 atoms, 48 k-points, 7 steps) on 16 vCPUs (AMD EPYC), summing to 4.4 min.", "r²SCAN single point with band energies, 3 runs (68 atoms, 48 k-points, spin-polarised): from 3.2 min (bands at 30 k-points) to 4.7 min (bands at 75 k-points) on 16 vCPUs (AMD EPYC), summing to 12 min.", "Together these used 17 vCPU-hours."]}}